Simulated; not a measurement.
{"material": "amorphous Ta₈₂Si₁₈ oxide", "nominal_atomic_percent": {"O": 70.67, "Si": 5.28, "Ta": 24.05}, "how_its_cells_were_made": "The learned potential PET-MAD-S 1.6 cooled 6 melts of about 100 atoms (starting temperature 4100 to 4500 K) at 90 to 98 K/ps, with its pressure corrected to DFT's, to 45% of their starting temperature, and then to 300 K in a few ps. VASP, in r²SCAN+rVV10 without spin, then relaxed each glass's atoms and volume at 0 K. Springs kept the hot anions from pairing. So fast a quench leaves more disorder than a real glass has, and the composition may really crystallise or unmix.", "cell": "Number 3 of 6. One cell's values scatter about the glass's.", "atoms_in_the_cell": {"O": 72, "Si": 6, "Ta": 24}, "structure": {"method": "A learned potential's quench, last relaxed in r²SCAN+rVV10 by our DFT code.", "cubic_cell_side_angstrom": 11.233, "positions_angstrom": {"O": [[1.82, 0.9, 7.95], [5.43, 1.61, 3.75], [4.34, 6.52, 9.25], [7.86, 10.73, 8.49], [9.53, 9.48, 3.78], [7.89, 1.05, 2.2], [0.86, 9.06, 3.25], [3.37, 8.85, 4.28], [8.08, 7.81, 10.88], [9.04, 4.48, 8.85], [4.89, 1.3, 8.51], [9.09, 7.31, 5.36], [6.74, 6.04, 1.5], [2.83, 10.68, 2.13], [8.81, 5.45, 11.15], [6.82, 9.98, 0.29], [7.56, 3.85, 4.37], [8.91, 0.95, 10.87], [0.19, 4.95, 0.69], [8.51, 1.09, 4.8], [6.31, 8.69, 8.95], [6.35, 0.97, 6.37], [0.36, 4.14, 7.19], [1.72, 3.89, 2.49], [9.47, 3.1, 0.92], [2.51, 6.34, 4.97], [7.05, 6.66, 6.84], [0.12, 7.17, 9.87], [7.26, 3.51, 10.47], [9.08, 4.98, 6.33], [2.16, 6.65, 2.31], [2.35, 5.87, 10.86], [11.11, 0.32, 3.54], [10.83, 2.25, 8.88], [9.61, 9.7, 10.24], [1.73, 8.51, 0.69], [0.07, 5.39, 4.75], [7.83, 8.34, 2.25], [2.58, 9.25, 8.1], [1.58, 9.99, 5.95], [4.33, 10.69, 6.47], [0.58, 11.01, 9.76], [6.84, 5.88, 9.3], [4.47, 8.4, 1.79], [8.87, 5.58, 2.92], [5.37, 11.03, 1.99], [2.41, 3.91, 5.1], [2.82, 1.65, 3.8], [10.45, 7.3, 1.34], [1.96, 3.47, 9.59], [4.05, 2.19, 1.1], [9.39, 7.07, 8.02], [1.09, 1.71, 5.63], [4.53, 7.79, 6.83], [10.44, 3.2, 3.25], [3.8, 2.01, 6.23], [10.21, 0.1, 6.53], [3.0, 1.01, 10.37], [6.2, 1.27, 11.07], [2.87, 5.1, 7.62], [10.94, 9.12, 8.07], [4.59, 3.79, 10.01], [4.61, 5.01, 3.24], [8.54, 1.99, 7.47], [6.3, 9.46, 3.88], [0.45, 1.75, 0.31], [6.91, 3.32, 2.08], [6.81, 6.78, 4.14], [10.02, 2.99, 5.62], [0.71, 6.88, 7.27], [10.59, 10.3, 1.46], [7.88, 9.73, 5.88]], "Si": [[8.64, 6.51, 6.69], [4.82, 0.97, 6.93], [10.91, 7.54, 8.34], [10.83, 10.03, 3.03], [2.54, 2.3, 5.24], [7.91, 4.88, 9.93]], "Ta": [[7.79, 2.26, 0.6], [8.62, 6.79, 1.19], [10.43, 11.14, 11.06], [9.7, 4.6, 4.39], [1.47, 5.4, 6.36], [7.97, 8.55, 4.36], [1.35, 1.72, 9.6], [6.56, 5.24, 3.14], [4.65, 1.92, 10.33], [2.72, 5.22, 3.43], [9.86, 3.32, 7.66], [8.07, 0.21, 6.8], [0.06, 3.32, 1.47], [10.57, 1.22, 5.1], [0.85, 6.87, 0.37], [3.99, 1.0, 2.47], [5.77, 7.12, 8.19], [3.38, 9.15, 6.14], [6.05, 9.32, 2.01], [3.22, 5.0, 9.49], [1.14, 10.32, 7.75], [7.71, 9.45, 10.05], [2.59, 8.83, 2.45], [7.22, 2.03, 3.65]]}}, "density": {"method": "The volume that VASP's r²SCAN+rVV10 gave after the learned potential's quench.", "known_error": "It was 4% from the measured density (root mean square) in 45 oxide glasses and dense films.", "g_per_cm3": 6.63}, "thermal_conductivity": {"method": "Calculated by the harmonic theory of Allen and Feldman, in r²SCAN+rVV10 without spin, by our plane-wave PAW DFT code. That relaxed the cell's atoms again at its volume, to 0.003 eV/Å, and found its force constants by perturbation theory, at 500 eV and Γ. They were interpolated to 4×4×4 wavevectors, with the long-ranged forces of the Born charges. A mode's diffusivity sums its couplings to the others by the heat flux, and we gave that sum's delta function a Gaussian's standard deviation of 1.1 meV, which is four spacings of the lower half of the modes. The modes have Bose–Einstein statistics, and the structure is frozen at every temperature. Anharmonicity, the long free paths of sound waves, any electrons' heat and a film's interfaces are left out.", "known_error": "It usually reads low, and it failed its check on films. For about 55 bulk oxide glasses at room temperature, it gave a median 0.8 of the measured value, and 0.65 to 1.1 for eight in ten. About a quarter of those were measured as diffusivities, which we multiplied by our own heat capacities. For 19 oxide and nitride films the median was 0.8 too, but that range was 0.5 to 1.6, and it predicted the changes between one laboratory's films no better than assuming none. In–Zn and In–Ga–Zn oxides read 0.45 to 0.75, and no oxide of Hf or Zr could be checked. Other temperatures are nearly unchecked, and the cold values can be much lower still, as Si₃N₄'s was at 100 K.", "at_300_k_w_per_m_k": 0.666, "along_x_y_and_z_at_300_k_w_per_m_k": [0.676, 0.621, 0.7], "by_temperature_w_per_m_k": {"100 K": 0.358, "150 K": 0.474, "200 K": 0.557, "250 K": 0.618, "300 K": 0.666, "400 K": 0.73, "500 K": 0.77, "600 K": 0.796}}, "dielectric_response": {"method": "Perturbation theory in r²SCAN+rVV10 by our DFT code, on a shifted 2×2×2 mesh, with the ions' part from the harmonic modes at Γ. One soft mode can dominate that part in a cell.", "known_error": "These weren't themselves checked against measurements. In 356 oxide cells both constants were a median 2% above those of a method in VASP, whose static constant erred by about 25% against measured oxides. That one was 1.6 to 1.8 times too high for five of nine films with much La or Zr, and only 0.4 to 0.6 of the four highest measured constants, those of Nb₂O₅, SrTa₂O₆, LaLuO₃ and a bismuth borate.", "electronic_dielectric_constant": 3.91, "static_dielectric_constant": 17.1, "mean_born_charges_e": {"O": -2.38, "Si": 4.16, "Ta": 6.09}}, "run_times": ["r²SCAN+rVV10 relaxation, perturbation theory with a field and Allen–Feldman sums in our DFT code (102 atoms): 590 s on 16 vCPUs (AMD EPYC)."]}